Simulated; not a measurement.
{"formula": "Ag2Te", "space_group": "P2_1/c", "property": "band gap", "method": {"name": "HSE06, without phonons or spin–orbit coupling, but for the values that name the coupling", "program": "dft", "known_error": "In our tests HSE06 closed several narrow gaps, of up to 0.3 eV, and an optical one of 0.75 eV. A zero can also be false where the real crystal has a lower symmetry."}, "notes": ["The calculation keeps the crystal's symmetry, so it could miss a gap that needs orbitals or charges to order, or atoms to pair.", "The remaining notes are on the crystal's structure and ground state.", "A real form can lie above another if it is made at high pressure or temperature. DFT can also misrank two forms, as r²SCAN puts rutile above anatase, and hcp Co above bcc.", "r²SCAN puts Cu's and Ag's filled d levels too high, so such a compound's gap is typically 0.6 to 1.1 eV too narrow, and can close."], "caution": "The crystal's structure or ground state is in some doubt; see the notes after the results.", "values": {"band_gap_eV": 0.0, "band_gap_with_spin_orbit_eV": 0.0}, "measured": ["The measured band gap is 0.064 eV, at an unstated temperature, taken here to be of the form with space group P2_1/c (quoted by Zulkepli et al., Micromachines, 2021).", "A measured gap includes the effects of vibrations and of spin–orbit coupling, which usually narrow it, and an optical one is lower again by the exciton's binding. Where the gap is indirect, a value that isn't said to be direct or indirect may be the lowest direct gap.", "Measured: band gap 0.06 eV (bulk).", "Measured: band gap 0.05 eV.", "Measured: band gap 0.02 eV."], "structure": {"cell": {"a": 8.004, "b": 4.498, "c": 9.054, "beta": 121.93}, "sites": [["Ag", "4e", 0.0322, 0.1174, 0.1589], ["Ag", "4e", 0.3349, 0.645, 0.3471], ["Te", "4e", 0.2724, 0.1468, 0.5316]], "relaxed_in": "r²SCAN", "starting_structure": "a measured one from the Crystallography Open Database"}, "ground_state": {"method": "r²SCAN", "program": "dft", "energy_above_hull_meV_per_atom": 9, "band_gap_eV": 0.0, "band_gap_with_spin_orbit_eV": 0.0, "magnetic_order": "none"}, "notes_on_the_results": {"notes": ["The bands touch, cross or nearly do, so any gap is under 0.05 eV.", "The band edges aren't followed once the gap has closed, so how far the bands overlap or have crossed is unknown.", "When HSE06 is made self-consistent with spin–orbit coupling, any gap is still under 0.05 eV.", "The remaining notes are on the crystal's structure and ground state.", "The crystal lies 9 meV per atom above another structure of this formula, one from our own calculations in space group P2_1/c too but with its atoms arranged differently."]}, "run_times": {"this_property": ["HSE06 single point with band energies (12 atoms, 54 k-points, bands at 5 k-points): 2.8 min on 16 vCPUs (AMD EPYC).", "HSE06 single point (12 atoms, 54 k-points): 1.8 min on 16 vCPUs (AMD EPYC).", "HSE06+SOC single point with band energies (12 atoms, 54 k-points, bands at 1 k-point): 30 min on 16 vCPUs (AMD EPYC).", "Together these used 9.2 vCPU-hours."]}}